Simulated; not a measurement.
{"title": "The residual resistivity of ZrN (rock salt) with C on sites of N, 12.0 for each 100 of all its sites, which is 24% of its N sites", "composition, at.%": {"Zr": 50.0, "N": 38.0, "C": 12.0}, "the perfect crystal": "ZrN (rock salt), Fm-3m (225)", "series": ["The residual resistivity of ZrN (rock salt) with C on sites of N", "The residual resistivity of ZrN (rock salt) with defects, about 12 for each 100 of all the crystal's sites", "The residual resistivity of nitrides with C on sites of N, about 12 for each 100 of all the crystal's sites"], "method": "The Kubo–Greenwood formula, summed by our own script on the levels and velocities of plane-wave PAW DFT in VASP 6.6.1, in r²SCAN, PBEsol and LDA, all on structures that PBEsol relaxed at 520 eV on 2×2×2 k-points. Each method has one self-consistent run on each cell, on 8 other inequivalent k-points, at 400 eV, with a Gaussian smearing of 0.1 eV and the PBE PAW datasets C, N and Zr_sv. The runs have no spin, and no moments were tried. A periodic cell conducts perfectly by itself, so each one's conductivity, as a mean over directions, was summed with an added scattering rate η of 0.1 to 0.5 eV (a Lorentzian's half width), and fitted to 1/(ρ + aη) + cη. The result is the cells' mean ρ, and the extrapolation is our own. The atoms are at rest, so it leaves out phonons, as well as grain boundaries, surfaces, spin–orbit coupling and localisation beyond the cell.", "structures found by": "Three supercells of different shapes each had 104 Zr and 104 N sites. In each, 25 random N atoms were replaced by C. Each cell was shaken and relaxed on the learned potential PET-MAD, and PBEsol then relaxed its atoms and its cell. The disorder is frozen in, and wasn't annealed. We didn't calculate whether the crystal would hold so much, or would hold it in this form, so a real film may instead have other defects, clusters or a second phase.", "our tests": "We compared about 680 of our results with about 3 defects for each 100 sites, in PBEsol, with the dilute limit by another method and program, which they needn't match exactly. In hosts with ample carriers, about 530 defects with no spin gave a median of 0.99 times that limit, with four fifths between 0.78 and 1.22 times, and all between 0.3 and 2.5. Another 70 weak scatterers, whose limit is under 5 µΩ·cm, gave 0.8 to 2.3 times, and 34 that were run with spin 0.2 to 1.9. In semimetals and other hosts with few carriers, 46 gave 0.1 to 3.3 times. That leaves out the cases that we call unresolved and ten whose guests lay in another place, and no larger amount was compared. The functionals share these errors, so their spread is no bound on them.", "lab check": "This method narrowly passed its lab check on crystals. r²SCAN (or PBEsol, for three with moments) was off by a factor of 1.32 on average, where our limit for passing is 1.35, against the measured residual resistivities of 21 crystals with 2 to 26% of vacancies or solutes. It gave 0.6 to 1.3 times the measured value, but 3.5 times for one nitride whose perfect crystal is unstable. It put in the right order all ten pairs that differ only in amount, and whose measured values differ by over 20%. None had interstitials or exchanged atoms, and none was of NiAl, TiN, Ru, Mo, Rh or Ir.", "results": {"r²SCAN": {"the residual resistivity, in µΩ·cm": 7.4, "the same from each cell alone, µΩ·cm": [6.0, 7.3, 9.0], "the same from η of 0.2 to 0.6 eV, µΩ·cm": 8.2, "the same for the perfect crystal, which should give zero, µΩ·cm": 0.1, "states at the Fermi level, per eV and atom": 0.28, "the perfect crystal's states there": 0.31}, "PBEsol": {"the residual resistivity, in µΩ·cm": 7.0, "the same from each cell alone, µΩ·cm": [5.8, 7.0, 8.0], "the same from η of 0.2 to 0.6 eV, µΩ·cm": 7.7, "the same for the perfect crystal, which should give zero, µΩ·cm": 0.1, "states at the Fermi level, per eV and atom": 0.3, "the perfect crystal's states there": 0.32}, "LDA": {"the residual resistivity, in µΩ·cm": 6.9, "the same from each cell alone, µΩ·cm": [5.8, 7.0, 8.0], "the same from η of 0.2 to 0.6 eV, µΩ·cm": 7.7, "the same for the perfect crystal, which should give zero, µΩ·cm": 0.1, "states at the Fermi level, per eV and atom": 0.3, "the perfect crystal's states there": 0.32}}, "the methods' range, as % of their mean": 7, "the resistivity over the number of defects for each 100 of all the sites, µΩ·cm": {"r²SCAN": 0.62, "PBEsol": 0.58, "LDA": 0.57}, "each element's rough share of the states at the Fermi level within the atoms' spheres, in r²SCAN, %": {"Zr": 82, "N": 14, "C": 4}, "the relaxed cells, in PBEsol": {"density, g/cm³": 7.22, "the perfect crystal's density, g/cm³": 7.4, "swelling over the perfect crystal with as many sites, % by volume (unsure by 0.5 points or more)": 2.0, "the largest principal strain of any cell against the perfect crystal, at equal volumes, % (unsure by up to 2 points)": 0.2, "rms move of the atoms from their sites, Å": 0.02, "shortest and typical distance from an atom of the first element to the nearest of the second, Å": {"C–C": [3.23, 3.25], "C–N": [3.19, 3.23], "C–Zr": [2.26, 2.27], "N–N": [3.18, 3.21], "N–Zr": [2.26, 2.28], "Zr–Zr": [3.2, 3.22]}}, "the first cell": {"vectors, Å": [[6.873, -9.173, 6.871], [-11.461, -6.877, 0.01], [4.595, -6.878, -11.462]], "atoms, Å": [["C", 9.17, -13.78, -2.3], ["C", 0.03, -18.36, -2.29], ["C", 0.02, -16.05, -4.58], ["C", 6.86, -11.46, -2.32], ["C", -2.3, -16.03, -2.28], ["C", -2.28, -18.34, 0.02], ["C", 2.3, -9.18, -4.59], ["C", 4.59, -6.88, -4.59], ["C", 0.01, -13.74, -2.28], ["C", 4.57, -11.46, -0.02], ["C", 4.57, -13.76, 2.29], ["C", 6.89, -11.45, 2.31], ["C", -2.3, -9.17, -4.59], ["C", 0.0, -9.17, -2.27], ["C", -6.87, -11.45, -2.28], ["C", 2.27, -11.46, 2.29], ["C", 0.0, -4.58, -2.28], ["C", 6.88, -18.34, -4.59], ["C", 9.18, -16.05, -4.6], ["C", -4.56, -6.89, -0.02], ["C", -9.18, -6.88, 0.01], ["C", -4.57, -9.19, 2.29], ["C", -2.3, -16.05, -6.87], ["C", -2.29, -13.75, -9.16], ["C", 0.02, -11.46, -9.16], ["N", -2.3, -18.34, -4.62], ["N", -2.28, -9.15, -9.17], ["N", 6.87, -16.05, -2.28], ["N", 2.3, -11.48, -6.87], ["N", 4.59, -9.18, -6.89], ["N", -4.58, -13.75, -6.86], ["N", 2.31, -13.76, -4.59], ["N", 4.59, -11.48, -4.6], ["N", -4.58, -16.04, -4.58], ["N", 2.33, -16.05, -2.29], ["N", 4.58, -13.77, -2.32], ["N", -4.56, -9.17, -6.88], ["N", 4.59, -16.05, -0.02], ["N", 6.88, -13.79, -0.02], ["N", -2.29, -11.46, -6.87], ["N", 0.01, -9.16, -6.88], ["N", 2.29, -6.89, -6.87], ["N", -6.86, -11.48, -6.88], ["N", -2.29, -13.74, -4.57], ["N", 0.0, -11.47, -4.58], ["N", -4.57, -11.47, -4.59], ["N", 2.29, -11.47, -2.31], ["N", 4.59, -9.18, -2.29], ["N", -4.58, -13.74, -2.27], ["N", 0.02, -16.04, 0.03], ["N", 2.29, -13.77, -0.01], ["N", -4.59, -16.03, 0.01], ["N", -4.61, -6.89, -4.59], ["N", -2.29, -16.03, 2.3], ["N", 0.0, -6.87, -4.6], ["N", 2.31, -4.57, -4.58], ["N", -6.87, -9.14, -4.57], ["N", -2.29, -11.46, -2.28], ["N", 2.29, -6.88, -2.27], ["N", -2.3, -13.74, 0.02], ["N", -0.02, -11.46, 0.01], ["N", 2.3, -9.16, 0.01], ["N", 4.59, -6.88, 0.01], ["N", -4.58, -11.48, 0.0], ["N", -0.03, -13.76, 2.31], ["N", 4.59, -9.14, 2.28], ["N", -4.6, -13.76, 2.29], ["N", -6.88, -6.86, -2.31], ["N", 2.26, -13.76, 4.57], ["N", 4.58, -11.46, 4.6], ["N", -4.59, -16.03, 4.58], ["N", -4.6, -9.16, -2.3], ["N", -2.3, -6.87, -2.28], ["N", -9.16, -9.16, -2.27], ["N", -2.29, -9.17, 0.01], ["N", 0.01, -6.88, 0.01], ["N", 2.29, -4.59, 0.01], ["N", -6.88, -9.18, -0.02], ["N", -2.31, -11.47, 2.29], ["N", 0.01, -9.17, 2.31], ["N", 2.31, -6.87, 2.28], ["N", -6.88, -11.48, 2.3], ["N", -2.3, -13.75, 4.59], ["N", -0.02, -11.46, 4.59], ["N", 2.29, -9.16, 4.58], ["N", 4.58, -6.88, 4.56], ["N", 0.0, -18.36, -6.88], ["N", -6.89, -4.57, 0.0], ["N", 0.01, -20.64, -4.6], ["N", -2.27, -4.61, 0.01], ["N", 0.01, -2.31, 0.03], ["N", -2.26, -6.88, 2.3], ["N", 0.01, -4.59, 2.3], ["N", -4.6, -16.05, -9.16], ["N", 2.33, -16.05, -6.87], ["N", 4.59, -13.76, -6.88], ["N", 6.89, -11.46, -6.89], ["N", 2.3, -18.34, -4.59], ["N", 4.58, -16.04, -4.58], ["N", 6.87, -13.74, -4.61], ["N", 2.32, -9.19, -9.16], ["N", 4.58, -6.91, -9.16], ["N", -4.57, -11.46, -9.16], ["N", 0.02, -13.74, -6.86], ["Zr", 6.88, -13.75, -6.9], ["Zr", 2.29, -20.65, -4.58], ["Zr", 4.61, -18.33, -4.59], ["Zr", 6.89, -16.05, -4.59], ["Zr", 9.17, -13.77, -4.59], ["Zr", 0.01, -13.76, -9.18], ["Zr", 2.3, -11.47, -9.16], ["Zr", 4.59, -9.19, -9.16], ["Zr", -2.28, -18.32, -6.88], ["Zr", 0.0, -16.05, -6.88], ["Zr", 2.31, -13.77, -6.87], ["Zr", 4.59, -11.47, -6.88], ["Zr", 0.0, -18.33, -4.58], ["Zr", 2.28, -16.05, -4.58], ["Zr", 4.59, -13.76, -4.61], ["Zr", 6.88, -11.45, -4.59], ["Zr", -0.01, -20.64, -2.3], ["Zr", 2.29, -18.35, -2.3], ["Zr", 4.6, -16.04, -2.3], ["Zr", 6.9, -13.74, -2.31], ["Zr", -4.57, -13.76, -9.17], ["Zr", -2.26, -11.47, -9.17], ["Zr", 0.02, -9.18, -9.18], ["Zr", 2.29, -6.89, -9.18], ["Zr", -4.57, -16.05, -6.87], ["Zr", -2.28, -13.76, -6.88], ["Zr", 0.01, -11.46, -6.88], ["Zr", 2.29, -9.18, -6.86], ["Zr", 4.58, -6.89, -6.86], ["Zr", -2.27, -16.04, -4.58], ["Zr", 0.01, -13.77, -4.56], ["Zr", 2.29, -11.46, -4.59], ["Zr", 4.58, -9.17, -4.58], ["Zr", -2.28, -18.34, -2.29], ["Zr", 0.01, -16.05, -2.27], ["Zr", 2.28, -13.76, -2.29], ["Zr", 4.59, -11.48, -2.3], ["Zr", 0.01, -18.35, -0.01], ["Zr", 2.31, -16.06, 0.0], ["Zr", 4.58, -13.75, 0.0], ["Zr", 6.88, -11.46, -0.01], ["Zr", -4.57, -11.46, -6.87], ["Zr", -2.28, -9.17, -6.86], ["Zr", 0.0, -6.88, -6.87], ["Zr", 2.3, -4.58, -6.89], ["Zr", -4.59, -13.76, -4.57], ["Zr", -2.28, -11.45, -4.57], ["Zr", 0.0, -9.17, -4.57], ["Zr", 2.31, -6.89, -4.57], ["Zr", -4.57, -16.06, -2.29], ["Zr", -2.28, -13.76, -2.28], ["Zr", 0.0, -11.46, -2.28], ["Zr", 2.28, -9.18, -2.3], ["Zr", 4.58, -6.87, -2.3], ["Zr", -2.29, -16.06, 0.0], ["Zr", -0.01, -13.75, 0.0], ["Zr", 2.29, -11.46, 0.0], ["Zr", 4.58, -9.19, -0.01], ["Zr", -2.29, -18.33, 2.29], ["Zr", 0.0, -16.04, 2.29], ["Zr", 2.29, -13.74, 2.28], ["Zr", 4.58, -11.46, 2.29], ["Zr", -6.87, -11.47, -4.57], ["Zr", -4.57, -9.18, -4.59], ["Zr", -2.3, -6.88, -4.59], ["Zr", 0.0, -4.57, -4.57], ["Zr", -4.59, -11.45, -2.3], ["Zr", -2.28, -9.16, -2.3], ["Zr", 0.0, -6.87, -2.29], ["Zr", 2.3, -4.58, -2.28], ["Zr", -4.59, -13.75, 0.01], ["Zr", -2.3, -11.45, 0.01], ["Zr", 0.01, -9.17, 0.0], ["Zr", 2.3, -6.88, 0.01], ["Zr", -4.58, -16.06, 2.3], ["Zr", -2.31, -13.75, 2.3], ["Zr", 0.0, -11.46, 2.3], ["Zr", 2.29, -9.18, 2.29], ["Zr", 4.58, -6.88, 2.29], ["Zr", -2.29, -16.04, 4.61], ["Zr", -0.02, -13.74, 4.59], ["Zr", 2.28, -11.46, 4.58], ["Zr", 4.57, -9.18, 4.59], ["Zr", -6.88, -9.18, -2.29], ["Zr", -4.58, -6.87, -2.29], ["Zr", -2.29, -4.58, -2.3], ["Zr", 0.0, -2.29, -2.28], ["Zr", -6.87, -11.46, -0.01], ["Zr", -4.59, -9.18, 0.0], ["Zr", -2.29, -6.89, 0.01], ["Zr", 0.01, -4.59, 0.0], ["Zr", -4.59, -11.46, 2.29], ["Zr", -2.3, -9.18, 2.31], ["Zr", 0.02, -6.88, 2.31], ["Zr", 2.3, -4.59, 2.29], ["Zr", -4.59, -13.76, 4.58], ["Zr", -2.3, -11.46, 4.59], ["Zr", 0.01, -9.17, 4.59], ["Zr", -9.16, -9.16, 0.02], ["Zr", -6.87, -6.87, 0.0], ["Zr", -4.58, -4.58, 0.01], ["Zr", -2.3, -2.29, 0.01], ["Zr", -0.01, -0.01, 0.0], ["Zr", -6.87, -9.17, 2.29]]}, "run_times": ["relaxations with the learned potential PET-MAD, and not DFT, 4 runs (208 atoms): 23 to 30 s each on 4 vCPUs (AMD EPYC).", "PBEsol relaxation, in VASP, 4 runs (208 atoms): 1,912 to 3,949 s each on 32 vCPUs (AMD EPYC).", "r²SCAN single point with optical matrix elements, in VASP, 6 runs (208 atoms): 1,809 to 6,160 s each on 32 vCPUs (AMD EPYC, Intel Xeon).", "PBEsol single point with optical matrix elements, in VASP, 6 runs (208 atoms): 1,784 to 2,387 s each on 32 vCPUs (AMD EPYC, Intel Xeon).", "LDA single point with optical matrix elements, in VASP, 6 runs (208 atoms): 1,738 to 2,506 s each on 32 vCPUs (AMD EPYC, Intel Xeon)."]}